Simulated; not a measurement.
{"formula": "Ag2PSe5", "space_group": "P1", "property": "orbital make-up of the electronic states", "method": {"name": "r²SCAN+rVV10, with Löwdin's projections of the states", "program": "our DFT code", "known_error": "In our tests on 61 crystals, our DFT code and VASP agreed within 0.05 eV on a centre and 1 point on a share nine times in ten, but another choice of orbitals often changes a share by 10 to 60% of itself, and typically moves a centre by 0.1 eV, or by 0.3 for an early metal's d and 0.7 for a metal's p."}, "notes": ["Our DFT code projects the states on free atoms' orbitals, made orthogonal by Löwdin's method, and our own script averages over energy, so counts and shares are approximate.", "A shell's centre is the mean energy of the middle 80% of its filled states, over all its element's atoms, and its marks are the means around their 10% and 90% points. Its count includes its share of the bonds, so a formally empty shell has one too.", "Energies are from the Fermi level, and states are counted down to −12 eV, or −17 for P 3p and Se 4p. A shell may have gaps between its marks, so its centre is a mean and needn't be a level. Weight in a distant band can pull a mark far out, and the centre too.", "Densities of states are of both spins, and are converged to about 5%, except beside narrow peaks and in dips. Those at the Fermi level are averaged over about 0.1 eV, so beside a steep edge they take in its tail.", "The rest of the states lies in shells that aren't named, such as most elements' outer s, or in no orbital, as between the atoms. Most metals' empty p shells aren't projected on, so their neighbours' counts and shares take in part of that weight.", "These states are calculated without spin–orbit coupling, which would split Se 4p."], "structure": {"cell": {"a": 5.298, "b": 5.4, "c": 6.885, "alpha": 88.09, "beta": 89.8, "gamma": 85.21}, "sites": [["Ag", "1a", 0, 0, 0], ["Ag", "1a", 0.0498, 0.242, 0.3818], ["P", "1a", 0.5378, 0.5417, 0.1084], ["Se", "1a", 0.0508, 0.8667, 0.6151], ["Se", "1a", 0.4815, 0.7295, 0.6545], ["Se", "1a", 0.4999, 0.957, 0.1059], ["Se", "1a", 0.524, 0.3927, 0.4408], ["Se", "1a", 0.9625, 0.4894, 0.0516]], "relaxed_in": "r²SCAN+rVV10", "starting_structure": "a calculated one from the Alexandria database"}, "values": {"filled_shells": {"Ag 4d": {"electrons_per_atom": 9.8, "centre_eV": -3.84, "lower_mark_eV": -5.0, "upper_mark_eV": -2.4}, "P 3p": {"electrons_per_atom": 3.0, "centre_eV": null, "lower_mark_eV": null, "upper_mark_eV": -1.2}, "Se 4p": {"electrons_per_atom": 4.3, "centre_eV": -3.21, "lower_mark_eV": -6.6, "upper_mark_eV": -0.7}}, "states_at_the_fermi_level_per_eV_per_atom": 0.32, "mean_states_per_eV_per_atom_in_ranges_from_the_fermi_level": {"−1.5 to 0 eV": 0.62, "−0.3 to 0 eV": 0.44, "0 to 0.3 eV": 0.25, "0 to 1.5 eV": 0.1}, "shares_at_the_fermi_level_percent": {"Se 4p": 75, "Ag 4d": 15, "P 3p": 4, "the rest": 6}, "states_at_the_fermi_level_per_eV_per_atom_of_its_element": {"Ag 4d": 0.2, "P 3p": 0.09, "Se 4p": 0.38}}, "ground_state": {"method": "r²SCAN+rVV10", "program": "our DFT code", "energy_above_hull_meV_per_atom": 114, "magnetic_order": "none"}, "notes_on_the_results": {"notes": ["Part of P 3p lies far down, among the s bands, which pull its lower mark down to −12.2 eV, and can pull its centre too, which comes out at −4.65 eV, so neither is given as a value.", "Within 1.5 eV of the Fermi level the density of states, per eV and atom and averaged over about 0.1 eV, is highest (0.73) at −1.35 eV. Unaveraged, it is under 0.002, as in a gap or a very light band, from about +0.78 to +1.13 eV."]}, "run_times": {"this_property": ["Our DFT code, r²SCAN+rVV10 single point with density of states (8 atoms, 245 k-points, 1,560-point k-mesh for the density of states): 84 s on 16 vCPUs (AMD EPYC)."]}}